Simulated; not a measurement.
{"formula": "HfTiRu", "space_group": "Imma", "property": "electric field gradients and quadrupole couplings", "method": {"name": "r²SCAN", "program": "dft", "known_error": "In our tests on 74 crystals, 83 quadrupole couplings of various elements lay typically 10% from the measured ones, and within 25% four times in five, though small ones can be far off."}, "notes": ["The gradients are for atoms at rest. Vzz is the tensor's principal value of largest size. A coupling is the size of eQVzz/h, for the isotope's tabulated quadrupole moment Q (Stone, IAEA, INDC(NDS)-0833, 2021).", "Spin–orbit coupling is left out, which can move the gradients at and beside Hf. In our tests it moved some heavy elements' by next to nothing, and Bi's in Bi₂Se₃ by over half."], "caution": "Some of these results are doubtful; see the notes after them.", "values": {"sites": {"Hf": {"Vzz_1e21_V_per_m2": 8.45, "asymmetry": 0.01, "isotope": "177Hf", "quadrupole_coupling_size_MHz": 688, "highest_NQR_line_MHz": 147}, "Ti": {"Vzz_1e21_V_per_m2": 2.89, "asymmetry": 0.12, "Vzz_axis": "at 76° to its shortest bond (to Ru)", "isotope": "49Ti", "quadrupole_coupling_size_MHz": 17.2, "highest_NQR_line_MHz": 3.69}, "Ru": {"Vzz_1e21_V_per_m2": -11.0, "asymmetry": 0.05, "isotope": "101Ru", "quadrupole_coupling_size_MHz": 122, "highest_NQR_line_MHz": 36.6}}}, "structure": {"cell": {"a": 5.421, "b": 5.427, "c": 6.972}, "sites": [["Hf", "4e", 0, 0.25, 0.6344], ["Ti", "4c", 0.25, 0.25, 0.25], ["Ru", "4a", 0, 0, 0]], "relaxed_in": "r²SCAN", "starting_structure": "a calculated one from the Alexandria database"}, "ground_state": {"method": "r²SCAN", "program": "dft", "energy_above_hull_meV_per_atom": 69, "magnetic_order": "none"}, "notes_on_the_results": {"notes": ["Among the atoms of Ti, Vzz lies along 2 different directions.", "At Hf and Ru, a coarser mesh of k-points may change the gradient by up to a quarter, or by 0.04 × 10²¹ V/m² where it is small."]}, "run_times": {"this_property": ["r²SCAN single point with electric field gradients (6 atoms, 16×16×16 k-mesh): 27 s on 16 vCPUs (Intel Xeon).", "r²SCAN single point with electric field gradients (6 atoms, 12×12×12 k-mesh): 53 s on 4 vCPUs (Intel Xeon).", "Together these used 11 vCPU-minutes."]}}